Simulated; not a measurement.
{"formula": "GaAs", "space_group": "F-43m", "property": "elastic stiffness", "method": {"name": "r²SCAN, from the stresses under strains of about 1% with the atoms relaxed, at 0 K", "program": "dft", "known_error": "In our tests of r²SCAN on semiconductors and insulators without moments, the bulk modulus was typically 6% from the measured one (167 crystals), and the shear modulus 4%, mostly too high (57)."}, "notes": ["The constants are the independent ones, in Voigt's notation.", "The first three moduli are a polycrystal's, as Hill's means of Reuss's and Voigt's bounds, and they give the sound speeds and the Debye temperature. The hydrostatic bulk modulus is a single crystal's, in the limit of zero pressure. The minimum conductivity is Cahill's estimate of what vibrations alone would carry in the same solid fully disordered, at high temperature, and isn't the crystal's.", "An elastically stable crystal can still have unstable vibrations."], "values": {"bulk_modulus_GPa": 72.4, "shear_modulus_GPa": 47.7, "young_modulus_GPa": 117, "poisson_ratio": 0.23, "elastically_stable": true, "elastic_constants_GPa": {"C11": 117, "C12": 50.0, "C44": 60.4}, "density_g_per_cm3": 5.28, "hydrostatic_bulk_modulus_GPa": 72.4, "bulk_modulus_bounds_GPa": [72.4, 72.4], "shear_modulus_bounds_GPa": [45.8, 49.7], "universal_anisotropy_index": 0.43, "bulk_over_shear_modulus": 1.52, "young_moduli_along_x_y_z_GPa": [87.3, 87.3, 87.3], "linear_compressibilities_along_x_y_z_per_TPa": [4.6, 4.6, 4.6], "longitudinal_sound_speed_km_per_s": 5.08, "transverse_sound_speed_km_per_s": 3.01, "mean_sound_speed_km_per_s": 3.33, "debye_temperature_K": 350, "minimum_lattice_thermal_conductivity_W_per_m_K": 0.77}, "measured": ["The measured bulk modulus is 74.8 GPa (quoted by Toher et al., arXiv:1611.05714, 2016).", "The measured isotropic shear modulus is 46.6 GPa, from the elastic constants, on a single crystal (quoted by Toher et al., arXiv:1611.05714, 2016).", "The measured isotropic Poisson's ratio is 0.244, from the elastic constants, on a single crystal (quoted by Toher et al., arXiv:1611.05714, 2016).", "The measured hardness is 6.8 GPa, a Vickers hardness, under 0.5 N, at room temperature, by indentation, on a single crystal (Yonenaga, Chemistry for Sustainable Development, 2001).", "The measured Debye temperature is 347 K, from the low-temperature heat capacity (Cetas et al., Physical Review, 1968).", "The measured elastic constants are C₁₁ = 118.8 GPa, C₁₂ = 53.7 GPa and C₄₄ = 59.4 GPa, at room temperature, on a single crystal (quoted by Yousefpour and Bhattacharya, arXiv:2612.09144, 2026).", "Crystals usually soften as they warm, so a modulus that is measured at room temperature tends to lie below the true one at 0 K.", "A hardness depends on the load, and on the sample's defects and grain size.", "Measured: C11 118.8 GPa (single crystal, 298 K, adiabatic).", "Measured: C11 118.1 GPa.", "Measured: C11 118.8 GPa (single crystal, 300 K).", "Measured: C12 53.72 GPa (zincblende, single crystal, 298 K, adiabatic).", "Measured: C12 53.8 GPa (zincblende, 300 K, recommended value).", "Measured: C44 59 GPa (zincblende).", "Measured: C44 59.6 GPa (cubic, 298 K).", "Measured: Debye temperature 345 K (cubic, 300 K).", "Measured: Debye temperature 344 K (zincblende, 300 K).", "Measured: Debye temperature 340 K (zincblende).", "Measured: Poisson's ratio 0.244 (isotropic average of measured elastic constants).", "Measured: Poisson's ratio 0.24.", "Measured: Young's modulus 117 GPa.", "Measured: bulk modulus 76 GPa (polycrystal, 298 K).", "Measured: bulk modulus 75.5 GPa (300 K, adiabatic).", "Measured: bulk modulus 77 GPa (zincblende).", "Measured: density 5.32 g/cm³ (semi-insulating).", "Measured: density 5.32 g/cm³ (cubic, 298 K).", "Measured: density 5.36 g/cm³ (zincblende).", "Measured: longitudinal speed of sound 5.15 km/s (acoustic velocity for backward Brillouin scattering).", "Measured: longitudinal speed of sound 5.24 km/s.", "Measured: longitudinal speed of sound 5.09 km/s (298 K).", "Measured: shear modulus 46.6 GPa.", "Measured: transverse speed of sound 3.35 km/s (300 K).", "Measured: transverse speed of sound 3.35 km/s (single crystal, 300 K, piezoelectrically active shear mode)."], "structure": {"cell": {"a": 5.666}, "sites": [["Ga", "4a", 0, 0, 0], ["As", "4c", 0.25, 0.25, 0.25]], "relaxed_in": "r²SCAN", "starting_structure": "a measured one from the Crystallography Open Database"}, "ground_state": {"method": "r²SCAN", "program": "dft", "energy_above_hull_meV_per_atom": 0, "magnetic_order": "none"}, "notes_on_the_results": {"notes": ["The remaining notes are on the crystal's structure and ground state.", "At its size, the gap in r²SCAN is typically 20 to 40% too narrow, by our tests, and can be under half the real one."]}, "run_times": {"this_property": ["r²SCAN relaxation in a fixed cell for the elastic constants, 2 runs (2 atoms, 10×10×10 k-mesh, 3 steps): 16 to 48 s each on 4 vCPUs (Intel Xeon)."]}}